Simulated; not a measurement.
{"formula": "Ni2Mn3Nb(PO4)6", "space_group": "P1", "property": "Bader charges", "method": {"name": "r²SCAN+U (U = 2.4 eV on Ni and 1.7 eV on Mn), with Bader's analysis of the density", "program": "our DFT code", "known_error": "In our tests on over 100 crystals, our DFT code's and VASP's mean charges of an element differed by 0.01 e in the median, and by about 0.3 e at most, in perchlorates, where our DFT code's match a calculation with all the electrons."}, "notes": ["Sites are numbered by element in the order of the structure's list, and are given only where an element's atoms differ by 0.05 e or more.", "A Bader charge is not an oxidation state: in a salt it's usually smaller, and in an alloy it also counts how the atoms share the space.", "Our own script averages the atoms' charges, and gives any maximum of the density on a bond between two like atoms of a non-metal or metalloid to those atoms.", "The remaining notes are on the crystal's structure and ground state.", "In our tests on oxides, the gap in r²SCAN with a U missed measured ones by 0.5 eV on average, and was about as often too wide as too narrow.", "r²SCAN+U can choose the wrong magnetic order, or give one to a crystal that really has none.", "With a U, an order of the d orbitals can distort a crystal far more than it really does."], "caution": "The crystal's structure or ground state is in some doubt; see the notes after the results.", "structure": {"cell": {"a": 8.346, "b": 8.441, "c": 8.536, "alpha": 60.49, "beta": 89.76, "gamma": 61.14}, "sites": [["Ni", "1a", 0, 0, 0], ["Ni", "1a", 0.4912, 0.022, 0.4825], ["Mn", "1a", 0.3554, 0.734, 0.629], ["Mn", "1a", 0.6333, 0.3086, 0.3411], ["Mn", "1a", 0.8414, 0.7401, 0.1203], ["Nb", "1a", 0.1354, 0.3088, 0.8394], ["P", "1a", 0.029, 0.2387, 0.2344], ["P", "1a", 0.2518, 0.5273, 0.4343], ["P", "1a", 0.4405, 0.816, 0.9334], ["P", "1a", 0.5517, 0.2207, 0.0354], ["P", "1a", 0.7377, 0.5327, 0.5174], ["P", "1a", 0.9483, 0.8222, 0.7325], ["O", "1a", 0.0134, 0.5812, 0.8103], ["O", "1a", 0.0499, 0.1935, 0.0725], ["O", "1a", 0.0994, 0.6997, 0.2425], ["O", "1a", 0.105, 0.8477, 0.6608], ["O", "1a", 0.1793, 0.4128, 0.5968], ["O", "1a", 0.2264, 0.0832, 0.3806], ["O", "1a", 0.2337, 0.0015, 0.9107], ["O", "1a", 0.3186, 0.636, 0.4871], ["O", "1a", 0.3821, 0.2065, 0.9809], ["O", "1a", 0.4132, 0.3321, 0.4332], ["O", "1a", 0.4254, 0.855, 0.7334], ["O", "1a", 0.4702, 0.6055, 0.0872], ["O", "1a", 0.5246, 0.4292, 0.8815], ["O", "1a", 0.5513, 0.1868, 0.2305], ["O", "1a", 0.5751, 0.7166, 0.531], ["O", "1a", 0.5848, 0.8634, 0.9629], ["O", "1a", 0.6815, 0.4025, 0.4867], ["O", "1a", 0.7467, 0.0309, 0.0588], ["O", "1a", 0.7532, 0.9655, 0.5867], ["O", "1a", 0.8161, 0.6388, 0.3697], ["O", "1a", 0.8749, 0.1999, 0.3014], ["O", "1a", 0.8941, 0.3624, 0.7175], ["O", "1a", 0.9372, 0.8538, 0.8964], ["O", "1a", 0.9683, 0.4725, 0.1485]], "relaxed_in": "r²SCAN+U (U = 2.4 eV on Ni and 1.7 eV on Mn)", "starting_structure": "a calculated one from the Materials Project"}, "values": {"mean_charges_e": {"Ni": 1.46, "Mn": 1.98, "Nb": 2.98, "P": 3.9, "O": -1.47}, "charges_of_unlike_sites_e": {"O1": -1.38, "O2": -1.45, "O3": -1.51, "O4": -1.49, "O5": -1.4, "O6": -1.52, "O7": -1.45, "O8": -1.48, "O9": -1.4, "O10": -1.45, "O11": -1.43, "O12": -1.54, "O13": -1.52, "O14": -1.47, "O15": -1.46, "O16": -1.52, "O17": -1.48, "O18": -1.44, "O19": -1.52, "O20": -1.49, "O21": -1.47, "O22": -1.45, "O23": -1.47, "O24": -1.47}, "mean_basin_volumes_Å3": {"Ni": 10.5, "Mn": 7.7, "Nb": 8.9, "P": 2.8, "O": 15.0}}, "ground_state": {"method": "r²SCAN+U", "program": "our DFT code", "energy_above_hull_meV_per_atom": 56, "magnetic_order": "ferrimagnetic", "kind_of_order_is_decided_in_this_method": false}, "notes_on_the_results": {"notes": ["The remaining notes are on the crystal's structure and ground state.", "The crystal's relaxation began in space group R3 with 36 atoms in the primitive cell, and didn't keep that symmetry.", "The magnetic order is undecided, since the lowest states are too close to rank with confidence."]}, "run_times": {"this_property": ["Our DFT code, r²SCAN+U single point with Bader charges (36 atoms, 144 k-points, spin-polarised): 4.9 min on 16 vCPUs (AMD EPYC)."]}}